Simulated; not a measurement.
{"formula": "ZrIr", "space_group": "P2_1/m", "property": "Mössbauer parameters", "of": {"nucleus": "193Ir"}, "method": {"name": "r²SCAN", "program": "dft", "known_error": "These runs use's own PAW data, which differ from the ground state's."}, "notes": ["Spin–orbit coupling is left out, which can move the gradients at and beside Ir. In our tests it moved some heavy elements' by next to nothing, and Bi's in Bi₂Se₃ by over half."], "values": {"sites": {"Ir": {"isomer_shift_mm_per_s": 1.6, "quadrupole_splitting_mm_per_s": 1.27, "Vzz_1e21_V_per_m2": 8.1, "asymmetry": 0.31, "Vzz_axis": "at 88° to its shortest bond (to Zr)"}}}, "structure": {"cell": {"a": 3.147, "b": 4.52, "c": 5.218, "beta": 102.51}, "sites": [["Zr", "2e", 0.1088, 0.25, 0.2817], ["Ir", "2e", 0.4292, 0.25, 0.8127]], "relaxed_in": "r²SCAN", "starting_structure": "a calculated one from the Alexandria database"}, "ground_state": {"method": "r²SCAN", "program": "dft", "energy_above_hull_meV_per_atom": 30, "magnetic_order": "none"}, "notes_on_the_results": {"notes": ["The parameters are for atoms at rest. Velocities are for the γ ray of 73 keV. The splitting has the sign of eQVzz, for the ground level's tabulated quadrupole moment Q of +751 mb (Stone, IAEA, INDC(NDS)-0833, 2021).", "By Löwdin's projections in the DFT code, Ir's d orbitals hold 8.04 electrons, and dxy + dx²−y² − (dxz + dyz)/2 − dz² is +0.06, with z along the axis of Vzz. These counts move charge from anions to cations, so they compare only between sites with like neighbours, and to about 0.03 electron. A positive imbalance makes Vzz more positive, but uneven p orbitals, which aren't counted, often outweigh it.", "The isomer shift is against Ir metal, from the density at the nucleus by a straight line that is fitted to the measured shifts of 7 sites. So few sites make the known error itself unsure, and five of them are complex ions, which we calculated in salts of our own choice.", "The remaining notes are on the crystal's structure and ground state.", "The crystal lies 30 meV per atom above another structure of this formula, one from the Materials Project in space group Cmcm."]}, "run_times": {"this_property": ["r²SCAN single point with electric field gradients (4 atoms, 13,832 k-points): 2.0 min on 16 vCPUs (Intel Xeon).", "r²SCAN single point with electric field gradients on a coarser k-mesh as a check (4 atoms, 5,460 k-points): 1.9 min on 4 vCPUs (Intel Xeon).", "r²SCAN single point (4 atoms, 2,940 k-points): 22 s on 16 vCPUs (Intel Xeon).", "Together these used 46 vCPU-minutes."]}}